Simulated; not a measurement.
{"formula": "Au3In2", "space_group": "P-3m1", "property": "surface energy and work function", "of": {"face": "(1 0 -1 0)", "termination": "half a plane of Au, with AuIn at 1.33 Å beneath it as cut"}, "method": {"name": "r²SCAN on a slab", "program": "dft", "known_error": "In our r²SCAN tests, work functions were 0.2 eV too low on average and up to 0.7 (37 faces of 16 crystals), and five elements' mean surface energies within 21% of measurement; compounds' are untested."}, "notes": ["The surface stress is rough: in our test on one face of a metal, it went from 0.8 to 1.9 N/m with the mesh and the thickness.", "The cut leaves half of one plane on each side, and a face that ends in a whole plane can have very different values.", "The cut breaks 18.8 Au–In (2.76 to 3.24 Å), 11.3 Au–Au (2.89 Å) and 3.8 In–In (3.36 Å) bonds per nm², for the two new faces together.", "The slab is bare and stoichiometric. A learned potential (PET-OMat) chose its cut and starting positions, from which r²SCAN relaxed it, with its middle held. A reconstruction may have been missed, and no other thickness was tried.", "The values leave out spin–orbit coupling."], "structure": {"cell": {"a": 4.616, "c": 5.748}, "sites": [["Au", "1a", 0, 0, 0], ["Au", "2d", "1/3", "2/3", 0.1944], ["In", "2d", "1/3", "2/3", 0.6786]], "relaxed_in": "r²SCAN", "starting_structure": "a calculated one from the Materials Project", "slab": {"atoms": 40, "thickness_A": 16.0, "surface_cell": {"a": 7.37, "b": 7.37, "gamma": 77.5}}}, "values": {"surface_energy_J_per_m2": 0.81, "work_function_eV": 4.45, "tensile_surface_stress_averaged_over_directions_N_per_m": 1.1, "outer_atoms_move_out_from_slab_middle_A": {"Au": -0.36}}, "ground_state": {"method": "r²SCAN", "program": "dft", "energy_above_hull_meV_per_atom": 7, "magnetic_order": "none"}, "notes_on_the_results": {"notes": ["Another cut of this face gives 0.78 J/m², as the mean of its two sides.", "Another cut of this face gives 0.82 J/m², as the mean of its two sides."]}, "run_times": {"this_property": ["The learned potential PET-OMat, screening and relaxations of candidate slabs, 3 runs (at most 112 atoms): from 49 s (1 face) to 4.5 min (13 faces) on 16 vCPUs, summing to 6.5 min.", "r²SCAN relaxation in a fixed cell, 5 runs (cell with vacuum): from 15 s (15 atoms, 64 k-points, 4 steps) to 11 min (40 atoms, 28 k-points, 9 steps) on 16 vCPUs (AMD EPYC), summing to 26 min.", "r²SCAN single point, 4 runs: from 13 s (5 atoms, 12×12×12 k-mesh) to 2.0 min (5 atoms, 2,880 k-points) on 4 vCPUs (AMD EPYC), summing to 4.5 min.", "r²SCAN single point, 6 runs: from 34 s (25 atoms, 144 k-points, cell with vacuum) to 2.4 min (40 atoms, 60 k-points, cell with vacuum) on 16 vCPUs, summing to 8.8 min.", "Together these used 11 vCPU-hours.", "These runs were for 5 cuts of its faces together."]}}